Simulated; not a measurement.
{"formula": "NbV2Sb", "space_group": "P4_2/mmc", "property": "magnetic ground state among collinear orders", "method": {"name": "r²SCAN", "program": "dft", "known_error": "On metals of V to Ni other than oxides and halides in our tests, it told rightly whether a magnet has a net moment or is an antiferromagnet in 82 of 96, made strong magnets' net moments 14% too large on average, and gave moments to 13 of 22 that have no magnetic order. Its competing phases and elements may have used any of our builds. Put on one zero, their energies agreed within 0.13 meV per atom in nine of ten, but about one magnetic run in fifty ended in another state."}, "notes": ["The moments are spins alone, and a site's is that within a sphere whose radius is about 0.4 of its atom's shortest bond.", "The values with spin–orbit coupling rest on a further run, with no atom moved and the spins started along c. All the others leave it out.", "Plain r²SCAN's moments in the antiferromagnetic metals that we tested were about right where the measured ones are large, but 1 to 2 μB too high where those are about 2 μB or less. Plain r²SCAN also gives moments, small or large, to many metals that have no magnetic order."], "caution": "Some of these results are doubtful; see the notes after them.", "structure": {"cell": {"a": 5.032, "c": 5.135}, "sites": [["Nb", "2e", 0, 0, 0.25], ["V", "4k", 0.2461, 0.5, 0.5], ["Sb", "2c", 0, 0.5, 0]], "relaxed_in": "r²SCAN", "starting_structure": "a calculated one from the Open Quantum Materials Database"}, "values": {"magnetic_order": "antiferromagnetic", "kind_of_order_is_decided_in_this_method": false, "net_moment_μB_per_formula_unit": 0.0, "site_moments_μB": {"V": [0.68, -0.68]}, "with_spin_orbit": {"sizes_of_spin_moments_μB": {"V": 0.68}}, "without_it_on_the_same_k_points": {"sizes_of_spin_moments_μB": {"V": 0.68}}, "list_of_orders": [{"order": "the ground state's order (spins opposed in all of the V–V pairs at 2.47 Å, half at 3.13 Å and none at 5.12 Å)", "energy_meV_per_magnetic_atom": -3.9}, {"order": "spins opposed in all of the V–V pairs at 2.47 Å and none at 5.12 Å (0.6 μB on only half of the V)", "energy_meV_per_magnetic_atom": -1.9}, {"order": "spins opposed in all of the V–V pairs at 2.47 Å, half at 3.13 Å and all at 5.12 Å (0.3 μB on V)", "energy_meV_per_magnetic_atom": -0.1}, {"order": "no moments", "energy_meV_per_magnetic_atom": 0}]}, "ground_state": {"method": "r²SCAN", "program": "dft", "energy_above_hull_meV_per_atom": 72}, "notes_on_the_results": {"notes": ["By their coarse meshes of k-points, the list's energies can be several meV off.", "The magnetic order is undecided, since the lowest states are too close to rank with confidence. The values are for one of them. Spins are opposed in all of the V–V pairs at 2.48 Å and in all at 2.55 Å. The spins form alternating (110) layers, 1.8 Å apart. DFT often gives a metal weak moments that the real one lacks, so this one's may not be real.", "This is the lowest state found from 13 collinear starts. The list's distances and energies, per V, are from rougher runs with fewer k-points, on the structure relaxed from parallel spins. With the two compared states relaxed and with the full k-points, this state lies 3.4 meV per V below the state without moments."]}}